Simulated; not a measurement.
{"formula": "Ta3FeRu4", "space_group": "Pmmm", "property": "electric field gradients and quadrupole couplings", "method": {"name": "r²SCAN", "program": "dft", "known_error": "In our tests on 74 crystals, none a known magnet or with a U, 83 quadrupole couplings lay typically 10% from the measured ones, but small ones can be far off, and in four salts with nearly degenerate d orbitals Fe's Mössbauer splittings were mostly 1.6 to 3 times too large."}, "notes": ["The gradients are for atoms at rest. Vzz is the tensor's principal value of largest size. A coupling is the size of eQVzz/h, for the isotope's tabulated quadrupole moment Q (Stone, IAEA, INDC(NDS)-0833, 2021). A site's number counts its element's sites in the structure's order.", "Spin–orbit coupling is left out, which can move the gradients at and beside Ta. In our tests it moved some heavy elements' by next to nothing, and Bi's in Bi₂Se₃ by over half.", "The gradients are those of the magnetic state, whose order, uneven filling of the orbitals or slight distortion can give a site a gradient or an asymmetry that the structure's symmetry forbids. Where it makes a site's atoms differ, the largest is given. An NQR line leaves out the hyperfine field of that order, which would split it.", "The remaining notes are on the crystal's structure and ground state.", "r²SCAN puts the magnetic metals Cr, Fe and Co too low in energy beside many of their compounds, so one that has been made can seem unstable, most of all where that element is among its competing phases.", "r²SCAN can give a metal moments that are too large, or that the real one lacks, and can choose the wrong order."], "caution": "Some of these results are doubtful; see the notes after them.", "values": {"sites": {"Ta1": {"Vzz_1e21_V_per_m2": 7.39, "asymmetry": 0.16, "isotope": "181Ta", "quadrupole_coupling_size_MHz": 567, "highest_NQR_line_MHz": 121}, "Ta2": {"Vzz_1e21_V_per_m2": -1.66, "asymmetry": 0.79, "isotope": "181Ta", "quadrupole_coupling_size_MHz": 127, "highest_NQR_line_MHz": 25.5}, "Fe": {"Vzz_1e21_V_per_m2": 5.92, "asymmetry": 0.74}, "Ru1": {"Vzz_1e21_V_per_m2": 4.17, "asymmetry": 0.86, "Vzz_axis": "along a", "isotope": "101Ru", "quadrupole_coupling_size_MHz": 46.4, "highest_NQR_line_MHz": 12.6}, "Ru2": {"Vzz_1e21_V_per_m2": -5.85, "asymmetry": 0.34, "Vzz_axis": "along b", "isotope": "101Ru", "quadrupole_coupling_size_MHz": 65.1, "highest_NQR_line_MHz": 19.1}, "Ru3": {"Vzz_1e21_V_per_m2": 4.62, "asymmetry": 0.37, "Vzz_axis": "along a", "isotope": "101Ru", "quadrupole_coupling_size_MHz": 51.4, "highest_NQR_line_MHz": 15.0}}}, "structure": {"cell": {"a": 3.256, "b": 4.297, "c": 8.635}, "sites": [["Ta", "1a", 0, 0, 0], ["Ta", "2r", 0, 0.5, 0.2674], ["Fe", "1c", 0, 0, 0.5], ["Ru", "1f", 0.5, 0.5, 0], ["Ru", "1h", 0.5, 0.5, 0.5], ["Ru", "2s", 0.5, 0, 0.2481]], "relaxed_in": "r²SCAN", "starting_structure": "a calculated one from the Alexandria database"}, "ground_state": {"method": "r²SCAN", "program": "dft", "energy_above_hull_meV_per_atom": 35, "magnetic_order": "antiferromagnetic"}, "notes_on_the_results": {"notes": ["By Löwdin's projections, Ru1's d orbitals hold 7.33 electrons, and dxy + dx²−y² − (dxz + dyz)/2 − dz² is −0.07, with z along the axis of Vzz; Ru2's d orbitals hold 7.45 electrons, and dxy + dx²−y² − (dxz + dyz)/2 − dz² is −0.04, with z along the axis of Vzz; Ru3's d orbitals hold 7.38 electrons, and dxy + dx²−y² − (dxz + dyz)/2 − dz² is −0.02, with z along the axis of Vzz. These counts move charge from anions to cations, so they compare only between sites with like neighbours, and to about 0.03 electron. A positive imbalance makes Vzz more positive, but uneven p orbitals, which aren't counted, often outweigh it.", "At Ta1, Ta2 and Fe, a coarser mesh of k-points may change the gradient by up to a quarter, or by 0.04 × 10²¹ V/m² where it is small.", "Where the asymmetry is near 1, Vzz's sign and axis say little."]}, "run_times": {"this_property": ["r²SCAN single point with electric field gradients, 2 runs (16 atoms, spin-polarised): 28 s (352 k-points) and 51 s (792 k-points) on 16 vCPUs (AMD EPYC).", "r²SCAN single point (16 atoms, 352 k-points, spin-polarised): 35 s on 16 vCPUs (AMD EPYC).", "Together these used 30 vCPU-minutes."]}}